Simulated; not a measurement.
{"material": "amorphous Zn₆₄Sn₂₉Ga₇ oxide", "family": "amorphous oxide semiconductors", "design": {"base": "Zn", "second": "Sn", "second_percent": 29, "third": "Ga", "third_percent": 7, "fourth": null, "fourth_percent": 0}, "nominal_atomic_percent": {"Ga": 3.01, "O": 56.99, "Sn": 12.47, "Zn": 27.53}, "method": "One cell of this glass, which learned potentials quenched from the melt and DFT then relaxed. One cell's values scatter about the glass's. Springs kept the hot anions from pairing. So fast a quench leaves more disorder than a real glass has, and the composition may really crystallise or unmix. VASP then calculated the cells in r²SCAN+rVV10 at one k-point, without spin. A cell counts as relaxed if no force is over 0.15 eV/Å. A learned potential proposes how the ions follow a strain or a field, and directions in which it slides are pinned. That can leave one cell's modulus a fifth too high. The moduli are Voigt's averages, an upper bound. Neighbours are counted within 1.32 times the cation's usual distance to its three nearest anions, and their means are over the cations. The mean bond length averages each kind of bond's median. The formation energy is from the elements' crystals and molecules, whose runs had their own cutoff and k-meshes, with no correction. The electrons' responses are plain r²SCAN's. ε∞ is from our DFT code, by perturbation theory on a 3×3×3 mesh, with the cells as VASP had relaxed them. The ions' part of κ is VASP's, with Born charges from a finite field at one k-point. The spectrum is VASP's, of independent electrons on a 3×3×3 mesh, with the empty bands raised by HSE06's shift. Tauc's line is fitted where α is 30,000 to 200,000 per cm, and no gap is given where it ends well below the cells' lowest transitions. The index is at 633 nm, from our DFT code's ε∞, with that spectrum's dispersion.", "check_against_measurements": {"summary": "Against measurements on dense films and bulk glasses of oxides and oxynitrides, this method's mean error, and its root-mean-square error in a change, were: density 1% low and 5% (45 cases); Young's modulus 18% low and 21% (29 cases); index 1% high and 3% (34 cases); dielectric constant κ 3% low and 37% (76 cases); Tauc gap 13% low and 23% (31 cases, and 1 with no value). Over amorphous materials of all sorts, they were 1% high and 2% for 50 bond lengths, and 1% high and 13% for 53 coordination numbers. No formation energy or thermal conductivity was compared. Those cases had ε∞ from VASP's finite field at one k-point, so the index and κ with our DFT code's ε∞ haven't been compared with measurements.", "properties": {"density": {"bar": "met", "least_change_taken_as_resolved": "12%"}, "Young's modulus": {"bar": "missed, with an error in a change of 21% (23% among films), against a bar of 11% and 64% for predicting no change", "least_change_taken_as_resolved": "26%"}, "refractive index": {"bar": "missed, with an error in a change of 4.1% among films, against a bar of 3.5% and 19% for predicting no change", "least_change_taken_as_resolved": "7%"}, "dielectric constant κ": {"bar": "missed, with an error in a change of 37% (45% among films), against a bar of 15% and 90% for predicting no change", "least_change_taken_as_resolved": "57%"}, "mean bond length": {"bar": "missed, with an error in a change of 2.7% among films, against a bar of 2% and 22% for predicting no change", "least_change_taken_as_resolved": "4%"}, "mean coordination number": {"bar": "missed, with an error in a change of 13% (15% among films), against a bar of 10% and 69% for predicting no change", "least_change_taken_as_resolved": "17%"}}}, "atoms_in_the_cell": {"Ga": 4, "O": 57, "Sn": 12, "Zn": 27}, "density_g_per_cm3": 6.072, "youngs_modulus_gpa": 115.681, "mean_coordination": 4.907, "mean_bond_length_angstrom": 2.022, "formation_energy_ev_per_atom": -1.693, "static_dielectric_constant": 14.806, "refractive_index": 2.109, "bulk_modulus_gpa": 117.618, "shear_modulus_gpa": 43.291, "electronic_dielectric_constant": 4.226, "hse06_gap_between_levels_at_gamma_ev": 2.474, "failures": [], "structure_from_the_learned_potential": {"cubic_cell_side_angstrom": 10.64, "positions_angstrom": {"Ga": [[7.276, 1.306, 7.794], [4.376, 8.401, 10.066], [7.677, 7.686, 3.949], [9.766, 6.332, 9.58]], "O": [[9.221, 2.24, 0.712], [10.4, 7.991, 10.469], [8.612, 9.865, 0.805], [8.162, 6.687, 2.319], [2.62, 4.508, 4.184], [2.747, 9.161, 9.373], [8.66, 5.227, 8.508], [1.911, 1.998, 3.338], [2.161, 4.825, 1.577], [2.869, 6.298, 6.533], [7.709, 2.947, 2.764], [8.355, 6.571, 5.281], [9.812, 9.565, 6.014], [3.304, 3.507, 6.985], [1.137, 5.926, 9.093], [0.557, 6.772, 4.962], [0.254, 0.104, 9.028], [0.296, 4.18, 6.167], [10.181, 4.948, 0.334], [0.585, 3.263, 8.654], [3.892, 10.133, 2.871], [5.457, 3.427, 5.257], [7.863, 10.198, 8.416], [5.36, 6.134, 5.075], [7.951, 7.049, 10.293], [7.223, 1.036, 5.978], [2.772, 0.914, 8.149], [3.301, 7.663, 0.868], [6.014, 8.14, 3.097], [8.256, 3.8, 5.783], [9.848, 0.954, 3.134], [6.763, 1.184, 0.499], [5.053, 8.839, 8.202], [4.735, 2.51, 2.132], [10.472, 4.398, 3.343], [6.326, 4.067, 10.341], [1.456, 10.243, 1.183], [4.213, 0.461, 5.659], [5.323, 5.514, 1.926], [3.899, 1.073, 10.574], [3.346, 4.195, 9.977], [5.281, 6.757, 10.158], [1.829, 9.034, 6.959], [1.273, 2.129, 0.27], [2.9, 7.17, 3.517], [8.949, 8.928, 3.37], [1.098, 1.309, 5.859], [8.575, 2.326, 8.556], [5.969, 5.842, 7.501], [1.594, 9.479, 4.088], [6.751, 8.77, 5.482], [5.507, 9.44, 0.478], [6.458, 0.365, 3.09], [10.091, 7.692, 8.078], [5.611, 1.861, 8.274], [4.096, 8.621, 5.588], [0.634, 7.491, 2.259]], "Sn": [[5.032, 0.609, 1.502], [6.818, 5.725, 9.264], [2.311, 8.753, 2.206], [3.634, 9.923, 7.351], [3.984, 4.798, 5.656], [1.359, 4.206, 10.338], [1.294, 5.79, 3.166], [5.368, 9.729, 4.307], [8.207, 0.94, 1.997], [2.098, 0.389, 10.039], [2.203, 7.858, 5.363], [9.418, 8.098, 1.563]], "Zn": [[0.887, 3.003, 4.683], [7.991, 9.926, 6.338], [7.03, 9.988, 10.139], [6.508, 7.063, 1.226], [0.721, 1.317, 1.977], [9.539, 5.021, 4.94], [10.292, 10.046, 4.202], [9.323, 3.957, 1.81], [9.504, 9.285, 9.203], [1.317, 7.894, 8.93], [6.147, 3.802, 1.935], [4.768, 6.643, 3.334], [3.895, 5.663, 0.541], [1.439, 5.21, 7.314], [4.783, 2.153, 6.551], [5.506, 7.555, 6.675], [7.657, 2.754, 10.229], [3.112, 3.325, 2.58], [7.214, 2.55, 4.692], [9.752, 7.565, 6.225], [6.927, 5.15, 5.956], [1.742, 2.434, 7.325], [9.422, 3.757, 7.454], [10.19, 1.846, 9.657], [2.497, 0.606, 4.547], [4.564, 2.779, 9.627], [0.478, 10.545, 7.054]]}}, "structure_relaxed_by_dft": {"cubic_cell_side_angstrom": 10.621, "positions_angstrom": {"Ga": [[7.252, 1.278, 7.771], [4.366, 8.386, 10.045], [7.658, 7.658, 3.937], [9.755, 6.319, 9.56]], "O": [[9.205, 2.239, 0.708], [10.403, 7.978, 10.448], [8.609, 9.849, 0.8], [8.15, 6.659, 2.299], [2.627, 4.512, 4.174], [2.744, 9.156, 9.361], [8.634, 5.193, 8.514], [1.918, 2.003, 3.331], [2.156, 4.823, 1.568], [2.87, 6.304, 6.532], [7.697, 2.955, 2.752], [8.335, 6.541, 5.274], [9.803, 9.536, 6.006], [3.3, 3.513, 6.979], [1.144, 5.913, 9.084], [0.559, 6.75, 4.959], [0.254, 0.103, 9.016], [0.303, 4.168, 6.158], [10.156, 4.953, 0.345], [0.572, 3.255, 8.644], [3.882, 10.117, 2.869], [5.455, 3.441, 5.247], [7.852, 10.156, 8.394], [5.358, 6.136, 5.065], [7.93, 7.078, 10.255], [7.181, 1.003, 5.947], [2.765, 0.927, 8.133], [3.289, 7.646, 0.866], [5.998, 8.131, 3.08], [8.246, 3.768, 5.775], [9.827, 0.969, 3.143], [6.752, 1.171, 0.492], [5.062, 8.844, 8.194], [4.732, 2.503, 2.121], [10.458, 4.381, 3.341], [6.307, 4.059, 10.323], [1.444, 10.227, 1.186], [4.208, 0.476, 5.637], [5.309, 5.512, 1.919], [3.9, 1.047, 10.55], [3.336, 4.185, 9.942], [5.26, 6.738, 10.126], [1.83, 9.025, 6.958], [1.283, 2.134, 0.276], [2.891, 7.166, 3.517], [8.928, 8.917, 3.357], [1.087, 1.307, 5.843], [8.555, 2.299, 8.529], [5.956, 5.82, 7.486], [1.588, 9.463, 4.083], [6.737, 8.737, 5.47], [5.511, 9.398, 0.501], [6.455, 0.375, 3.091], [10.07, 7.663, 8.062], [5.586, 1.834, 8.258], [4.091, 8.618, 5.584], [0.627, 7.478, 2.255]], "Sn": [[5.029, 0.604, 1.502], [6.802, 5.719, 9.252], [2.305, 8.739, 2.204], [3.636, 9.92, 7.337], [3.979, 4.807, 5.651], [1.352, 4.198, 10.324], [1.292, 5.781, 3.16], [5.365, 9.724, 4.307], [8.198, 0.938, 1.991], [2.087, 0.397, 10.025], [2.198, 7.852, 5.361], [9.4, 8.079, 1.552]], "Zn": [[0.864, 2.984, 4.67], [7.983, 9.876, 6.326], [7.022, 9.951, 10.12], [6.472, 7.1, 1.221], [0.722, 1.328, 1.98], [9.52, 5.002, 4.933], [10.273, 10.034, 4.198], [9.287, 3.965, 1.812], [9.49, 9.263, 9.184], [1.325, 7.881, 8.93], [6.138, 3.807, 1.924], [4.749, 6.631, 3.322], [3.879, 5.643, 0.537], [1.444, 5.203, 7.302], [4.772, 2.162, 6.536], [5.505, 7.542, 6.668], [7.64, 2.749, 10.2], [3.12, 3.329, 2.578], [7.2, 2.53, 4.668], [9.738, 7.537, 6.21], [6.907, 5.115, 5.936], [1.734, 2.44, 7.307], [9.408, 3.737, 7.443], [10.159, 1.837, 9.642], [2.497, 0.605, 4.526], [4.554, 2.764, 9.617], [0.471, 10.533, 7.046]]}}, "run_times": ["r²SCAN response to a field in our DFT code, 4 runs (100 to 102 atoms): 27 to 34 s each on one H100."]}